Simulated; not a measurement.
{"formula": "MoFeGe", "space_group": "F-43m", "property": "Raman spectrum", "method": {"name": "harmonic modes at Γ, from force constants, Born charges and Raman tensors by perturbation theory in r²SCAN, with Placzek's formula for a powder's areas at 532 nm and 300 K, off resonance", "program": "The DFT code, with our own scripts for the modes, their symmetries and their areas", "known_error": "In our tests on 40 insulators, half of 110 measured Raman lines were met within 1.4%, and nine in ten within 7%."}, "notes": ["Strongest means of largest area. Widths aren't calculated, and a narrow line may stand taller.", "Only a few kinds of bond are examined in naming a mode's motion, so it may also stretch others.", "Stability away from Γ wasn't calculated.", "The remaining notes are on the crystal's structure and ground state.", "r²SCAN puts the magnetic metals Cr, Fe and Co too low in energy beside many of their compounds, so one that has been made can seem unstable, most of all where that element is among its competing phases.", "In an intermetallic compound, boride, carbide or silicide of a transition metal, the gap in r²SCAN can be too wide as well as too narrow."], "caution": "Some of these results are doubtful; see the notes after them.", "structure": {"cell": {"a": 5.581}, "sites": [["Mo", "4a", 0, 0, 0], ["Fe", "4c", 0.25, 0.25, 0.25], ["Ge", "4b", 0.5, 0.5, 0.5]], "relaxed_in": "r²SCAN", "starting_structure": "a calculated one from the Alexandria database"}, "values": {"lines_allowed_by_symmetry": 2, "strongest_line_cm-1": null, "strongest_line_percent_of_area": null, "strongest_line_efficiency_1e-9_per_cm_per_sr": null, "total_efficiency_1e-9_per_cm_per_sr": null, "lines": [{"frequency_cm-1": 221, "symmetry": "T2", "area_percent_of_strongest": null, "kinetic_energy_and_motion": "Mo 49%, Ge 49%"}, {"frequency_cm-1": 297, "symmetry": "T2", "area_percent_of_strongest": null, "kinetic_energy_and_motion": "Fe 74%, Ge 19%; stretches Fe–Ge"}], "optical_modes_by_where_symmetry_allows_them": {"Raman and infrared": "2T2"}, "mean_electronic_permittivity": null}, "ground_state": {"method": "r²SCAN", "program": "dft", "energy_above_hull_meV_per_atom": 70, "magnetic_order": "none"}, "notes_on_the_results": {"notes": ["In r²SCAN the crystal has almost no gap, so any laser would be in resonance.", "In r²SCAN the gap is only 0.05 eV, under our limit of 0.1 eV, below which the response to a field may not be converged. So the lines' areas, the permittivity and any longitudinal frequency are unsettled, and nothing that rests on them counts as a value.", "By the unsettled areas, the line of largest area, at 221 cm⁻¹ and of symmetry T2, has an efficiency of 21527 × 10⁻⁹ per cm and steradian, and 97% of the area of all the transverse lines. Together, they have 22171 × 10⁻⁹ per cm and steradian.", "With a least direct gap of only 0.85 eV in r²SCAN, the Raman strengths are rough, and in our test a gap of 1.2 eV gave ZnO the wrong strongest line. They grow fast as a gap narrows, so any error in the gap shows in them, and a laser of 2.33 eV that is near the real gap, or above it, gives other strengths, by resonance.", "Polar modes are given at their transverse frequencies, with only the Raman area that is scattered within about 15 cm⁻¹ of those. Their longitudinal and oblique waves scatter at other frequencies, up to 392 cm⁻¹, and are left out of the lines, the total and the shares."]}, "run_times": {"this_property": ["r²SCAN DFPT Γ-point phonons with their ground state (3 atoms, 17×17×17 k-mesh): 2.8 min on 16 vCPUs (Intel Xeon).", "r²SCAN DFPT Γ-point phonons, permittivity and Born charges with their ground state (3 atoms, 8×8×8 k-mesh, 11×11×11 k-mesh for the density and further k-points of its own for the field's response): 20 s on 4 vCPUs (AMD EPYC).", "r²SCAN DFPT Raman tensors and χ⁽²⁾ with their ground state (3 atoms, 6×6×6 k-mesh, 14×14×14 k-mesh for the density and further k-points of its own for the field's response): 68 s on 16 vCPUs (Intel Xeon).", "Together these used 63 vCPU-minutes."]}}